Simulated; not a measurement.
{"formula": "BaGa2Se4", "space_group": "Cccm", "property": "point defect", "of": {"defect": "V on Ga's site"}, "method": {"name": "HSE06 supercell at one k-point, with the atoms held where r²SCAN+rVV10 left them after a search in PBEsol, and corrected for its size", "program": "VASP 6.6.1, with our DFT code for the band gap and the permittivities, and pydefect 0.10.1 for the correction", "known_error": "Twelve levels of V to Ni in five semiconductors, none an oxide or halide, lay 0.2 eV too near the valence band on average and up to 0.75."}, "notes": ["Charges from +2 to −4 were calculated, in a supercell of 56 atoms whose images lie 12.5 Å apart. There, at one mean-value k-point, away from Γ, VASP relaxed 39 defect structures with PBEsol, and then, with r²SCAN+rVV10, the best at each charge that the defect held. A relaxation stops, often at its first step in the second functional, once it is predicted to gain under 4 meV more in the first or 8 meV in the second, and that gain is counted. One that runs out of steps may have up to 50 meV left. The size correction (after Kumagai and Oba) uses a static permittivity of 8.0 to 10.9 by axis.", "VASP then ran HSE06 on five of the defect's structures and on the perfect cell, with the atoms held. Those are the states that were stable in r²SCAN or might become so, with any other spin that lay lowest in PBEsol but that neither of the two could hold, and the hybrid hasn't tested any other charge. The valence-band top is the perfect cell's highest level, moved by r²SCAN's step from its k-point to the true top, and the gap of 2.8 eV is HSE06's by our DFT code.", "Where V has a partly filled d or f shell, its levels are less sure, since its structures and spins come from semilocal functionals, and a hybrid too can misplace such a shell.", "Only the nearest neighbours are listed, so longer bonds may be left out.", "The remaining notes are on the crystal's structure and ground state.", "The gap in r²SCAN+rVV10 is typically 20 to 30% too narrow, by our tests."], "caution": "Some of these results are doubtful; see the notes after them.", "values": {"host_band_gap_eV": 2.81, "stable_charges": [1, 0, -1], "transition_levels": [{"charges": "+1/0", "above_valence_band_eV": 0.52, "below_conduction_band_eV": 2.29}, {"charges": "0/-1", "above_valence_band_eV": 2.37, "below_conduction_band_eV": 0.44}]}, "structure": {"cell": {"a": 6.269, "b": 11.285, "c": 11.334}, "sites": [["Ba", "4a", 0, 0, 0.25], ["Ga", "8l", 0.0007, 0.2573, 0], ["Se", "8k", 0.25, 0.25, 0.163], ["Se", "8l", 0.2405, 0.9131, 0]], "relaxed_in": "r²SCAN+rVV10", "starting_structure": "a calculated one from the Materials Project"}, "ground_state": {"method": "r²SCAN+rVV10", "program": "our DFT code", "energy_above_hull_meV_per_atom": 0, "magnetic_order": "none"}, "notes_on_the_results": {"notes": ["As the Fermi level rises through the gap, the defect's charge goes from +1 to 0, then −1. (+1/0) lies 0.52 eV above the valence-band top and 2.29 eV below the conduction-band bottom. (0/−1) lies 2.37 eV above the valence-band top and 0.44 eV below the conduction-band bottom.", "Counting from the valence-band top, the study from r²SCAN+rVV10's energies, in the same gap, has (+1/0) at 0.83 eV; (0/−1) at 2.49 eV.", "At a charge of +1, with one unpaired electron and 81% of the atoms' spin on one V, it has 4 Se at 2.36 Å, where Ga had 4 Se at 2.40 to 2.45 Å. At a charge of 0, with two unpaired electrons and 92% of the atoms' spin on one V, it has 4 Se at 2.44 to 2.47 Å, where Ga had 4 Se at 2.40 to 2.45 Å. At a charge of −1, with three unpaired electrons and 95% of the atoms' spin on one V, it has 4 Se at 2.51 to 2.57 Å, where Ga had 4 Se at 2.40 to 2.45 Å.", "In HSE06 some of the charge is in a band at a charge of −2, so that state is left out.", "HSE06 often makes so wide a gap too narrow, by a few tenths of an eV or, in the widest, by over 2 eV, so levels may lie further from one edge or both than is given, and one just inside the true gap may be missed."]}, "run_times": {"this_property": ["Our DFT code, r²SCAN single point, 2 runs (14 atoms): 8 s (24 k-points) and 24 s (108 k-points) on 4 vCPUs.", "Our DFT code, r²SCAN single point with band energies, 3 runs (14 atoms, 24 k-points): from 9 s (bands at 6 k-points) to 20 s (bands at 50 k-points) on 4 vCPUs, summing to 45 s.", "Our DFT code, HSE06 single point with band energies (14 atoms, 24 k-points, bands at 2 k-points): 2.6 min on 16 vCPUs (Intel Xeon).", "Our DFT code, r²SCAN single point with band energies (14 atoms, 75 k-points, bands at 4 k-points): 24 s on 4 vCPUs (Intel Xeon).", "Our DFT code, r²SCAN DFPT Γ-point phonons, permittivity and Born charges with their ground state (14 atoms, 48 k-points, further k-points of its own for the field's response): 2.1 min on 16 vCPUs (Intel Xeon).", "pydefect, finite-size charge corrections, 43 runs: 2 to 3 s each on 4 vCPUs, summing to 1.7 min.", "Its runs, timed or not, include those on the perfect crystal, and the semilocal search for the defect's structures."]}}